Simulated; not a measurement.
{"formula": "Nb6CrGa", "space_group": "Pm-3", "property": "relaxed structure and formation energy", "method": {"name": "r²SCAN", "program": "dft", "known_error": "On magnetic metals in our tests, it missed measured formation enthalpies by 0.08 eV per atom and volumes by 2% on average. Its competing phases and elements may have used any of our builds. Put on one zero, their energies agreed within 0.13 meV per atom in nine of ten, but about one magnetic run in fifty ended in another state."}, "notes": ["A learned potential took the relaxation's first steps, and DFT finished it. No distortion of lower symmetry was looked for, except any that an order of spins or orbitals brings, so the crystal may be unstable against one.", "The hull is built from a list of measured and predicted phases of these elements, in the same method. Most of those were relaxed by a learned potential and then loosely by DFT, which in a few left the potential's cell as it was.", "In our tests the cohesive energies of 22 transition metals missed by 0.4 eV per atom on average, and a compound carries its elements' errors in proportion.", "The states at the Fermi level are averaged over about 0.1 eV.", "The formation energy is relative to bcc Nb, antiferromagnetic bcc Cr and α-Ga.", "Our list of phases has no other structure of this formula, so none was compared.", "r²SCAN puts the magnetic metals Cr, Fe and Co too low in energy beside many of their compounds, so one that has been made can seem unstable, most of all where that element is among its competing phases. In our tests, the formation energies of CoSb, Co₂P, Zr₂Co, HfCo₂, FeGe, FeSi and Cr₃Si lay about 0.1 to 0.2 eV per atom above measured ones, but those of Pt's alloys with Cr or Fe (CrPt₃, FePt, FePt₃ and Fe₃Pt) lay about as far below.", "r²SCAN can give a metal moments that are too large, or that the real one lacks, and can choose the wrong order."], "values": {"formation_energy_eV_per_atom": -0.11, "energy_above_hull_meV_per_atom": 30, "cohesive_energy_eV_per_atom": 5.72, "band_gap_eV": 0.0, "states_at_fermi_level_per_eV_per_atom": 0.62, "unenhanced_sommerfeld_coefficient_mJ_per_K2_per_mol_of_atoms": 1.46, "density_g_per_cm3": 8.22, "volume_Å3_per_atom": 17.15, "magnetic_order": "ferromagnetic", "kind_of_order_is_decided_in_this_method": true, "net_moment_μB_per_formula_unit": 0.9, "dimensions_of_bonding": 3, "is_polar": false, "nearest_neighbours_Å": {"Nb–Nb": 2.53, "Nb–Cr": 2.87, "Nb–Ga": 2.9}, "neighbours": {"Nb": "10 Nb (1 at 2.53, 1 at 2.63 and 8 at 3.16 Å), 2 Cr at 2.87 Å and 2 Ga at 2.90 Å", "Cr": "12 Nb at 2.87 Å [icosahedron]", "Ga": "12 Nb at 2.90 Å [icosahedron]"}, "lowest_mixture_of_other_formulas": [{"formula": "Nb", "share_of_atoms": 0.562}, {"formula": "Nb3Ga2", "space_group": "P4/mbm", "share_of_atoms": 0.312, "formation_energy_eV_per_atom": -0.449, "structure_is_from": "the Materials Project"}, {"formula": "Cr", "share_of_atoms": 0.125}], "energy_above_that_mixture_meV_per_atom": 30}, "structure": {"cell": {"a": 5.158}, "sites": [["Nb", "6f", 0.2448, 0, 0.5], ["Cr", "1a", 0, 0, 0], ["Ga", "1b", 0.5, 0.5, 0.5]], "relaxed_in": "r²SCAN", "before_relaxation": {"source": "a guess, made by putting other elements into a known structure and scaling its cell", "space_group": "Pm-3", "cell": {"a": 5.184}, "sites": [["Nb", "6f", 0.2443, 0, 0.5], ["Cr", "1a", 0, 0, 0], ["Ga", "1b", 0.5, 0.5, 0.5]]}}, "run_times": {"relaxation_and_ground_state": ["The learned potential PET-OMat, first guess at the structure, which DFT may not use (8 atoms): 7 s on 4 vCPUs (AMD EPYC).", "r²SCAN single point, 6 runs: from 8 s (8 atoms, 432 k-points, light settings) to 21 s (8 atoms, 686 k-points, spin-polarised) on 4 vCPUs (AMD EPYC), summing to 91 s.", "r²SCAN single point, 4 runs (spin-polarised): from 15 s (16 atoms, 216 k-points, light settings) to 61 s (32 atoms, 128 k-points, light settings) on 16 vCPUs (AMD EPYC), summing to 2.1 min.", "r²SCAN relaxation, 2 runs (spin-polarised): 10 s (8 atoms, 250 k-points, 5 steps) and 25 s (16 atoms, 144 k-points, 4 steps) on 16 vCPUs (AMD EPYC).", "r²SCAN single point with band energies (8 atoms, 686 k-points, bands at 100 k-points, spin-polarised): 11 s on 16 vCPUs (AMD EPYC).", "Together these used 53 vCPU-minutes."]}}